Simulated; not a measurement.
{"formula": "Y3Mg3Rh2Au", "space_group": "P-62m", "property": "orbital make-up of the electronic states", "method": {"name": "r²SCAN, with Löwdin's projections of the states", "program": "our DFT code", "known_error": "In our tests on 61 crystals, our DFT code and VASP agreed within 0.05 eV on a centre and 1 point on a share nine times in ten, but another choice of orbitals often changes a share by 10 to 60% of itself, and typically moves a centre by 0.1 eV, or by 0.3 for an early metal's d and 0.7 for a metal's p."}, "notes": ["Our DFT code projects the states on free atoms' orbitals, made orthogonal by Löwdin's method, and our own script averages over energy, so counts and shares are approximate.", "A shell's centre is the mean energy of the middle 80% of its filled states, over all its element's atoms, and its marks are the means around their 10% and 90% points. Its count includes its share of the bonds, so a formally empty shell has one too.", "Energies are from the Fermi level, and states are counted down to −12 eV, or −17 for Y 4d. A shell may have gaps between its marks, so its centre is a mean and needn't be a level. Weight in a distant band can pull a mark far out, and the centre too.", "Densities of states are of both spins, and are converged to about 5%, except beside narrow peaks and in dips. Those at the Fermi level are averaged over about 0.1 eV, so beside a steep edge they take in its tail.", "The rest of the states lies in shells that aren't named, such as most elements' outer s, or in no orbital, as between the atoms. Most metals' empty p shells aren't projected on, so their neighbours' counts and shares take in part of that weight.", "The d shell of Y is wide enough to take in part of the neighbours' states, so its weight in the filled states and at the Fermi level can be too high.", "These states are calculated without spin–orbit coupling, which would split Au 5d."], "structure": {"cell": {"a": 7.406, "c": 4.021}, "sites": [["Y", "3f", 0.4166, 0, 0], ["Mg", "3g", 0.7484, 0, 0.5], ["Rh", "2d", "1/3", "2/3", 0.5], ["Au", "1a", 0, 0, 0]], "relaxed_in": "r²SCAN", "starting_structure": "a calculated one from the Open Quantum Materials Database"}, "values": {"filled_shells": {"Y 4d": {"electrons_per_atom": 2.2, "centre_eV": -2.11, "lower_mark_eV": -4.1, "upper_mark_eV": -0.3}, "Rh 4d": {"electrons_per_atom": 8.6, "centre_eV": -2.32, "lower_mark_eV": -3.0, "upper_mark_eV": -1.4}, "Au 5d": {"electrons_per_atom": 9.7, "centre_eV": -5.46, "lower_mark_eV": -5.8, "upper_mark_eV": -4.9}}, "states_at_the_fermi_level_per_eV_per_atom": 0.58, "mean_states_per_eV_per_atom_in_ranges_from_the_fermi_level": {"−1.5 to 0 eV": 0.48, "−0.3 to 0 eV": 0.59, "0 to 0.3 eV": 0.67, "0 to 1.5 eV": 0.64}, "shares_at_the_fermi_level_percent": {"Y 4d": 49, "Rh 4d": 11, "Au 5d": 1, "the rest": 39}, "states_at_the_fermi_level_per_eV_per_atom_of_its_element": {"Y 4d": 0.85, "Rh 4d": 0.28, "Au 5d": 0.057}}, "ground_state": {"method": "r²SCAN", "program": "our DFT code", "energy_above_hull_meV_per_atom": 15, "magnetic_order": "none"}, "notes_on_the_results": {"notes": ["Within 1.5 eV of the Fermi level the density of states, per eV and atom and averaged over about 0.1 eV, is highest (0.77) at +0.40 eV. Within 1.5 eV of the Fermi level it is lowest (0.26) at −0.65 eV."]}, "run_times": {"this_property": ["Our DFT code, r²SCAN single point with density of states (9 atoms, 324 k-points, 1,600-point k-mesh for the density of states): 19 s on 16 vCPUs (AMD EPYC)."]}}